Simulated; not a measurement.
{"series": "SiH2N(C(CH3)(NCH3))(CH3)*, on the clean faces of conductors", "what_changes": "the face", "about": "These values are gathered from the members' own records, and the series may have further members that aren't given here. A pair of members is compared in the methods that have both. The methods disagree on it if two put it in opposite orders, each by more than any stated margin, and it's otherwise too close to tell if one is within that margin. Signs are counted likewise. A percentage is null where the mean size is within the margin. Agreement between methods doesn't show that they're right.", "quantities": [{"quantity": "the energy of 4 CH4(g) + 2 NH3(g) + SiH4(g) → SiH2N(C(CH3)(NCH3))(CH3)* + 7.5 H2(g), in eV", "methods_and_checks": ["Plane-wave PAW DFT. rev-vdW-DF2 made the structures and vibrations, from starts that learned potentials proposed, and r²SCAN+rVV10, optB88-vdW and RPBE are single points on those structures. optB88-vdW is close kin to rev-vdW-DF2, so their agreement shows little, and RPBE has no dispersion, so it binds large fragments too weakly. A star marks what is adsorbed. Each fragment is alone in its cell on a clean face, where a film that grows is crowded and rough. Energies are electronic, with no zero-point energy unless they say so. Against 9 binding energies of H, O and small molecules on Ru, Rh and Ir, derived from measurements, the mean absolute error was 0.33 eV (29% of the mean size) in rev-vdW-DF2, 0.49 (43%) in r²SCAN+rVV10, 0.33 (29%) in optB88-vdW and 0.29 (25%) in RPBE. In rev-vdW-DF2, all of them were too strong. RPBE's error is mostly that of NH₃ and two alkanes, which it binds too weakly or not at all. In rev-vdW-DF2, 7 differences between them of over 0.2 eV (0.61 on average) were 25% off, and 100% had the right sign. So rev-vdW-DF2 missed our pass mark (0.2 eV and 25%, with differences under 50% off and 85% right in sign). Trends between faces are barely tested. No measured case had a halogen, a precursor or a large ligand, or was on Mo or a compound."], "members": [{"member": "Co(0001)", "rev-vdW-DF2": 1.81, "r²SCAN+rVV10": 2.22, "optB88-vdW": 1.82, "RPBE": 4.65}, {"member": "CoSi(100)", "rev-vdW-DF2": 1.59, "r²SCAN+rVV10": 1.96, "optB88-vdW": 1.52, "RPBE": 4.17}, {"member": "CoSi₂(110)", "rev-vdW-DF2": 2.08, "r²SCAN+rVV10": 2.34, "optB88-vdW": 2.01, "RPBE": 4.75}, {"member": "CoSi₂(111)", "rev-vdW-DF2": 1.95, "r²SCAN+rVV10": 2.22, "optB88-vdW": 1.9, "RPBE": 4.34}, {"member": "CsCl-type RuSi(110)", "rev-vdW-DF2": 2.0, "r²SCAN+rVV10": 2.47, "optB88-vdW": 1.92, "RPBE": 4.4}, {"member": "Cu(111)", "rev-vdW-DF2": 2.95, "r²SCAN+rVV10": 3.16, "optB88-vdW": 2.82, "RPBE": 5.43}, {"member": "Ir(111)", "rev-vdW-DF2": 1.15, "r²SCAN+rVV10": 1.27, "optB88-vdW": 1.2, "RPBE": 4.35}, {"member": "IrSi(011)", "rev-vdW-DF2": 1.15, "r²SCAN+rVV10": 1.25, "optB88-vdW": 1.2, "RPBE": 3.58}, {"member": "MnP-type RhSi(011)", "rev-vdW-DF2": 1.5, "r²SCAN+rVV10": 1.78, "optB88-vdW": 1.54, "RPBE": 3.85}, {"member": "Ni(111)", "rev-vdW-DF2": 1.73, "r²SCAN+rVV10": 1.98, "optB88-vdW": 1.7, "RPBE": 4.55}, {"member": "NiSi(010)", "rev-vdW-DF2": 1.74, "r²SCAN+rVV10": 1.89, "optB88-vdW": 1.74, "RPBE": 4.58}, {"member": "NiSi(111)", "rev-vdW-DF2": 1.74, "r²SCAN+rVV10": 2.03, "optB88-vdW": 1.7, "RPBE": 4.55}, {"member": "NiSi₂(111)", "rev-vdW-DF2": 2.66, "r²SCAN+rVV10": 3.05, "optB88-vdW": 2.52, "RPBE": 4.99}, {"member": "Ru(0001)", "note": "In DFT 1 of its 5 starts didn't stay whole, and the lowest of those became SiHN(C(CH3)(NCH3))(CH3)* + H*, so this minimum may be a high and short-lived one, whose energy is no guide to how strongly the face binds it.", "rev-vdW-DF2": 0.53, "r²SCAN+rVV10": 0.65, "optB88-vdW": 0.68, "RPBE": 3.68}, {"member": "Ru(10-11)", "note": "In DFT 4 of its 5 starts didn't stay whole, and the lowest of those became SiN(C(CH3)(NCH3))(CH3)* + 2 H*, so this minimum may be a high and short-lived one, whose energy is no guide to how strongly the face binds it.", "rev-vdW-DF2": 0.35, "r²SCAN+rVV10": 0.53, "optB88-vdW": 0.46, "RPBE": 3.5}, {"member": "Ru(10-15)", "note": "In DFT 3 of its 6 starts didn't stay whole, and the lowest of those became SiN(C(CH3)(NCH3))(CH3)* + 2 H*, so this minimum may be a high and short-lived one, whose energy is no guide to how strongly the face binds it.", "rev-vdW-DF2": -0.07, "r²SCAN+rVV10": 0.06, "optB88-vdW": 0.13, "RPBE": 2.97}, {"member": "ScSi(010)", "rev-vdW-DF2": 2.12, "r²SCAN+rVV10": 2.69, "optB88-vdW": 1.93, "RPBE": 4.44}, {"member": "δ-Ni₂Si(100)", "rev-vdW-DF2": 1.37, "r²SCAN+rVV10": 1.53, "optB88-vdW": 1.48, "RPBE": 4.04}], "agreement": {"margin": 0.05, "all methods but RPBE": {"on_each_member's_sign": {"agree": 17, "disagree": 1}, "on_each_pair's_order": {"agree": 139, "disagree": 3, "too_close_to_tell": 11}}, "all methods": {"on_each_member's_sign": {"agree": 17, "disagree": 1}, "on_each_pair's_order": {"agree": 121, "disagree": 20, "too_close_to_tell": 12}}, "r²SCAN+rVV10 against rev-vdW-DF2": {"on_each_member's_sign": {"agree": 17, "disagree": 1}, "on_each_pair's_order": {"agree": 143, "disagree": 2, "too_close_to_tell": 8}, "mean_difference": 0.263, "mean_absolute_difference_as_percent_of_the_mean_size": 16.6, "mean_absolute_difference_in_changes_between_members_as_percent_of_their_mean_size": 18.0}, "optB88-vdW against rev-vdW-DF2": {"on_each_member's_sign": {"agree": 17, "disagree": 1}, "on_each_pair's_order": {"agree": 143, "disagree": 0, "too_close_to_tell": 10}, "mean_difference": -0.00444, "mean_absolute_difference_as_percent_of_the_mean_size": 5.3, "mean_absolute_difference_in_changes_between_members_as_percent_of_their_mean_size": 14.3}, "RPBE against rev-vdW-DF2": {"on_each_member's_sign": {"agree": 17, "disagree": 1}, "on_each_pair's_order": {"agree": 127, "disagree": 17, "too_close_to_tell": 9}, "mean_difference": 2.69, "mean_absolute_difference_as_percent_of_the_mean_size": 170.1, "mean_absolute_difference_in_changes_between_members_as_percent_of_their_mean_size": 41.4}}}]}